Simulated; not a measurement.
{"formula": "Mg2PtGe2", "space_group": "C2/m", "property": "relaxed structure and formation energy", "method": {"name": "r²SCAN", "program": "dft", "known_error": "On alloys and other crystals with few anions or none in our tests, it missed measured formation enthalpies by 0.05 eV per atom and volumes by 1.5% on average. Its competing phases and elements may have used any of our builds. Put on one zero, their energies agreed within 0.13 meV per atom in nine of ten, but about one magnetic run in fifty ended in another state."}, "notes": ["The values with spin–orbit coupling rest on a further run, with no atom moved. All the others leave it out.", "The hull is built from a list of measured and predicted phases of these elements, in the same method. Most of those were relaxed by a learned potential and then loosely by DFT, which in a few left the potential's cell as it was.", "In our tests the cohesive energies of 22 transition metals missed by 0.4 eV per atom on average, and a compound carries its elements' errors in proportion.", "The states at the Fermi level are averaged over about 0.1 eV.", "A label such as Mg1 counts that element's sites, in the structure's order.", "The formation energy is relative to hcp Mg, fcc Pt and diamond Ge."], "values": {"formation_energy_eV_per_atom": -0.48, "energy_above_hull_meV_per_atom": 27, "cohesive_energy_eV_per_atom": 3.85, "band_gap_eV": 0.0, "states_at_fermi_level_per_eV_per_atom": 0.27, "unenhanced_sommerfeld_coefficient_mJ_per_K2_per_mol_of_atoms": 0.64, "density_g_per_cm3": 7.1, "volume_Å3_per_atom": 18.19, "magnetic_order": "none", "formation_energy_with_spin_orbit_eV_per_atom": -0.471, "band_gap_with_spin_orbit_eV": 0.0, "states_at_fermi_level_with_spin_orbit_per_eV_per_atom": 0.28, "dimensions_of_bonding": 3, "is_polar": false, "nearest_neighbours_Å": {"Pt–Ge": 2.48, "Ge–Ge": 2.51, "Mg–Ge": 2.73, "Mg–Pt": 2.76}, "neighbours": {"Mg1": "3 Pt (1 at 2.76 and 2 at 2.92 Å), 7 Ge at 2.86 to 3.11 Å and 3 Mg (1 at 3.19 and 2 at 3.52 Å) [1 more Pt at 3.44 Å]", "Mg2": "6 Ge at 2.73 to 3.02 Å, 2 Pt at 2.92 Å and 4 Mg (1 at 3.19, 1 at 3.36 and 2 at 3.52 Å)", "Pt": "4 Ge (2 at 2.48, 1 at 2.51 and 1 at 2.61 Å) and 5 Mg (1 at 2.76 and 4 at 2.92 Å)", "Ge1": "3 Pt (2 at 2.48 and 1 at 2.61 Å), 1 Ge at 2.51 Å and 6 Mg at 3.02 to 3.11 Å", "Ge2": "1 Ge at 2.51 Å, 1 Pt at 2.51 Å and 7 Mg at 2.73 to 2.97 Å"}, "shortest_distances_of_other_pairs_Å": {"Pt–Pt": 3.8}, "lowest_mixture_of_other_formulas": [{"formula": "Mg3Pt2Ge2", "space_group": "Pbcm", "share_of_atoms": 0.7, "formation_energy_eV_per_atom": -0.648, "structure_is_by_analogy": true}, {"formula": "Mg2Ge", "space_group": "Fm-3m", "share_of_atoms": 0.15, "formation_energy_eV_per_atom": -0.351, "structure_is_from": "the Materials Project"}, {"formula": "Ge", "share_of_atoms": 0.15}], "energy_above_that_mixture_meV_per_atom": 27}, "structure": {"cell": {"a": 9.591, "b": 4.163, "c": 10.02, "beta": 114.59}, "sites": [["Mg", "4i", 0.0002, 0, 0.316], ["Mg", "4i", 0.1867, 0, 0.1162], ["Pt", "4i", 0.2807, 0, 0.6684], ["Ge", "4i", 0.3564, 0, 0.4466], ["Ge", "4i", 0.4677, 0, 0.109]], "relaxed_in": "r²SCAN", "before_relaxation": {"source": "a calculated one from the Alexandria database", "space_group": "P-1", "cell": {"a": 4.162, "b": 5.192, "c": 9.629, "alpha": 89.07, "beta": 78.2, "gamma": 66.93}, "sites": [["Mg", "2i", 0.0633, 0.2463, 0.119], ["Mg", "2i", 0.3169, 0.1797, 0.6867], ["Pt", "2i", 0.3874, 0.398, 0.327], ["Ge", "2i", 0.095, 0.7593, 0.551], ["Ge", "2i", 0.355, 0.6755, 0.1071]]}}, "notes_on_the_results": {"notes": ["DFT reaches this structure both by itself and after a learned potential has taken the relaxation's first steps. No distortion of lower symmetry was looked for, except any that an order of spins or orbitals brings, so the crystal may be unstable against one.", "The crystal's relaxation began in space group P-1 with 10 atoms in the primitive cell, and ended within 0.03 Å of the higher symmetry of space group C2/m.", "Another structure of this formula, one from Alexandria in space group P-1, is level with the crystal, and has nearly the same volume.", "No lower state came from starting with parallel or opposed spins."]}, "run_times": {"relaxation_and_ground_state": ["The learned potential PET-MAD, first guess at the structure, which DFT may not use (10 atoms): 15 s on 4 vCPUs (AMD EPYC).", "r²SCAN single point, 2 runs (10 atoms, spin-polarised): 15 s (50 k-points) and 19 s (60 k-points) on 4 vCPUs (AMD EPYC).", "r²SCAN single point, 9 runs (light settings): from 6 s (10 atoms, 192 k-points) to 20 s (20 atoms, 98 k-points, spin-polarised) on 16 vCPUs (AMD EPYC), summing to 2.0 min.", "r²SCAN relaxation, 3 runs (10 atoms): from 10 s (96 k-points, 5 steps) to 31 s (528 k-points, 6 steps) on 16 vCPUs (AMD EPYC), summing to 69 s.", "r²SCAN single point with band energies (10 atoms, 256 k-points, bands at 658 k-points): 22 s on 16 vCPUs (AMD EPYC).", "r²SCAN single point with density of states (10 atoms, 126 k-points, 1,008-point k-mesh for the density of states): 9 s on 16 vCPUs (AMD EPYC).", "r²SCAN+SOC single point with density of states (10 atoms, 126 k-points, 1,008-point k-mesh for the density of states): 58 s on 16 vCPUs (AMD EPYC).", "Together these used 77 vCPU-minutes."]}}